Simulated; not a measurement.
{"formula": "Nb3Au", "space_group": "Pm-3n", "property": "plasma frequency and Fermi velocity", "method": {"name": "r²SCAN", "program": "The DFT code and BoltzTraP2 26.3.1", "known_error": "In our tests on 28 metals, its plasma frequencies missed the measured ones by 13% in the median and were mostly too high, most of all in the magnets Fe and FeSn, at 1.7 and 2.6 times the measured."}, "notes": ["BoltzTraP2 interpolated the bands from 385 irreducible k-points. The sums over the Fermi surface are at 300 K, without spin–orbit coupling. The plasma frequency is Drude's, unscreened. All electrons are taken to have one mean free path λ, which isn't calculated. Correlations that make electrons heavier are left out.", "These are the figures of the magnetic order that is given, and can change much with that order."], "caution": "The crystal's structure or ground state is in some doubt; see the notes after the results.", "values": {"plasma_frequency_eV": 3.57, "rms_fermi_velocity_1e5_m_per_s": 2.48, "resistivity_times_mean_free_path_1e-16_ohm_m2": 11.2, "spin_polarisation_of_current_percent": 5}, "structure": {"cell": {"a": 5.218}, "sites": [["Nb", "6c", 0.25, 0, 0.5], ["Au", "2a", 0, 0, 0]], "relaxed_in": "r²SCAN", "starting_structure": "a measured one from the Crystallography Open Database"}, "ground_state": {"method": "r²SCAN", "program": "dft", "energy_above_hull_meV_per_atom": 6, "magnetic_order": "ferromagnetic", "kind_of_order_is_decided_in_this_method": false}, "notes_on_the_results": {"notes": ["The mean plasma frequency is 2.58 eV for the majority spin and 2.46 eV for the minority spin, which add in squares. In these sums the two spins have 0.83 and 0.57 states per eV and atom, with root-mean-square velocities of 2.33 and 2.68 × 10⁵ m/s. With one relaxation time, the current's spin polarisation is 5%, in favour of the majority spin.", "The remaining notes are on the crystal's structure and ground state.", "The magnetic order is undecided, since the lowest states are too close to rank with confidence. DFT often gives a metal weak moments that the real one lacks, so this one's may not be real."]}, "run_times": {"this_property": ["r²SCAN single point with band energies (8 atoms, 686 k-points, bands at 28 k-points, spin-polarised): 57 s on 4 vCPUs (AMD EPYC).", "r²SCAN single point with band energies, 6 runs (8 atoms, 686 k-points, spin-polarised): from 16 s (bands at 146 k-points) to 39 s (bands at 320 k-points) on 16 vCPUs, summing to 2.4 min.", "BoltzTraP2, band interpolation and Boltzmann transport, 4 runs (8 atoms): from 6 s (13 bands, 28 irreducible k-points) to 10 s (15 bands, 385 irreducible k-points) on 4 vCPUs (AMD EPYC), summing to 30 s.", "Together these used 43 vCPU-minutes."]}}